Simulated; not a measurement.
{"formula": "Li2LaNpO2Se2", "space_group": "P4mm", "property": "effective masses", "method": {"name": "r²SCAN without spin–orbit coupling or phonons, as the bare bands' conductivity masses, averaged over each edge's carriers at 300 K", "program": "The DFT code and BoltzTraP2 26.3.1"}, "notes": ["A carrier's mass is the harmonic mean over directions.", "The distance to the next band is the least at one k-point, among the states within 0.1 eV of the edge.", "The moments are held in their order, which a real crystal may have lost at 300 K. Another order, even of nearly the same energy, can halve or double a heavy mass.", "In reality an actinide's 5f bands are much changed by spin–orbit coupling and by correlation, which are left out, so the figures for any edge that is made of them are only a rough guide.", "The remaining notes are on the crystal's structure and ground state.", "A partly filled 5f shell has several states in r²SCAN, and a calculation can end in one that is up to 0.1 eV per atom above the lowest, with another gap and another ranking of the magnetic orders.", "The ground state's moments on neptunium are the spins alone, without the orbital moments that spin–orbit coupling brings. The real moments on neptunium, and their order, may be quite different, or they may vanish.", "r²SCAN puts the filled 5f levels of neptunium too high and the empty ones too low, so the real gap may be much wider than r²SCAN's.", "With spin–orbit coupling a gap in r²SCAN is usually too narrow, so it needn't be nearer the real one than the gap without.", "r²SCAN can choose the wrong magnetic order, or give one to a crystal that really has none."], "caution": "Some of these results are doubtful; see the notes after them.", "values": {"electron_mass_mₑ": 0.55, "electron_masses_by_direction_mₑ": {"in the ab plane": 0.46, "along c": 0.93}, "electron_density_of_states_mass_mₑ": 0.54, "effective_density_of_conduction_states_at_300_K_per_cm3": 1e+19, "distance_to_the_next_conduction_band_of_its_spin_eV": 0.2, "hole_mass_mₑ": 23, "hole_masses_by_direction_mₑ": {"in the ab plane": 25, "along c": 19}, "hole_density_of_states_mass_mₑ": 20, "effective_density_of_valence_states_at_300_K_per_cm3": 2.2e+21, "distance_to_the_next_valence_band_of_its_spin_eV": 0.0}, "structure": {"cell": {"a": 4.042, "c": 9.048}, "sites": [["Li", "2c", 0.5, 0, 0], ["La", "1a", 0, 0, 0.3693], ["Np", "1b", 0.5, 0.5, 0.6398], ["O", "2c", 0.5, 0, 0.5086], ["Se", "1a", 0, 0, 0.8314], ["Se", "1b", 0.5, 0.5, 0.1749]], "relaxed_in": "r²SCAN", "starting_structure": "a calculated one from the Open Quantum Materials Database"}, "ground_state": {"method": "r²SCAN", "program": "dft", "energy_above_hull_meV_per_atom": 21, "magnetic_order": "antiferromagnetic"}, "notes_on_the_results": {"notes": ["HSE06 puts a band edge in another valley, so the masses may differ from these.", "The gap of these bands, 1.27 eV, is well under HSE06's, 2.26, so their edges may be other states than the real ones, or have other shapes.", "The magnetic cell is twice as large as the crystal's primitive cell. That folds the bands, so the next band can be the same one, brought from another wavevector."], "on_the_method": {"known_error": "We have no test on magnets or on bands as narrow as its holes', whose masses depend strongly on the functional, and whose real carriers often hop as small polarons."}}, "run_times": {"this_property": ["r²SCAN single point with band energies, 5 runs (16 atoms, 128 k-points, spin-polarised): from 69 s (bands at 30 k-points) to 79 s (bands at 87 k-points) on 16 vCPUs, summing to 6.2 min.", "r²SCAN single point with band energies (16 atoms, 128 k-points, bands at 1 k-point, spin-polarised): 2.7 min on 4 vCPUs (Intel Xeon).", "BoltzTraP2, band interpolation and Boltzmann transport (16 atoms, 20 bands, 135 irreducible k-points): 9 s on 4 vCPUs (Intel Xeon).", "Together these used 1.8 vCPU-hours."]}}